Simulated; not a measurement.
{"formula": "Y4PdZn3", "space_group": "P4/mmm", "property": "plasma frequency and Fermi velocity", "method": {"name": "r²SCAN", "program": "The DFT code and BoltzTraP2 26.3.1", "known_error": "In our tests on 28 metals, its plasma frequencies missed the measured ones by 13% in the median and were mostly too high, most of all in the magnets Fe and FeSn, at 1.7 and 2.6 times the measured."}, "notes": ["BoltzTraP2 interpolated the bands from 300 irreducible k-points. The sums over the Fermi surface are at 300 K, without spin–orbit coupling. The plasma frequency is Drude's, unscreened. All electrons are taken to have one mean free path λ, which isn't calculated. Correlations that make electrons heavier are left out."], "structure": {"cell": {"a": 3.557, "c": 14.094}, "sites": [["Y", "2g", 0, 0, 0.1209], ["Y", "2g", 0, 0, 0.374], ["Pd", "1c", 0.5, 0.5, 0], ["Zn", "1d", 0.5, 0.5, 0.5], ["Zn", "2h", 0.5, 0.5, 0.2496]], "relaxed_in": "r²SCAN", "starting_structure": "a calculated one from the Alexandria database"}, "values": {"plasma_frequency_eV": 3.75, "rms_fermi_velocity_1e5_m_per_s": 4.02, "resistivity_times_mean_free_path_1e-16_ohm_m2": 15.1, "lowest_plasma_frequency_eV": 2.97, "highest_plasma_frequency_eV": 4.08, "resistivity_times_mean_free_path_along_best_axis_1e-16_ohm_m2": 13.2, "resistivity_times_mean_free_path_along_worst_axis_1e-16_ohm_m2": 21.1}, "ground_state": {"method": "r²SCAN", "program": "dft", "energy_above_hull_meV_per_atom": 3, "magnetic_order": "none"}, "notes_on_the_results": {"notes": ["The plasma frequency is 4.08 eV in the ab plane and 2.97 along c, with a root mean square of 3.75. On their own k-mesh, these sums have 0.74 states per eV and atom at the Fermi level.", "The resistivity times λ is 13.2 × 10⁻¹⁶ Ω m² in the ab plane and 21.1 along c, with a harmonic mean of 15.1."]}, "run_times": {"this_property": ["r²SCAN single point with band energies, 2 runs (8 atoms, 256 k-points): 15 s (bands at 128 k-points) and 16 s (bands at 56 k-points) on 4 vCPUs (AMD EPYC).", "r²SCAN single point with band energies, 3 runs (8 atoms, 256 k-points): from 8 s to 11 s (both of those: bands at 320 k-points) on 16 vCPUs (AMD EPYC), summing to 28 s.", "BoltzTraP2, band interpolation and Boltzmann transport, 3 runs (8 atoms, 8 bands): from 4 s (56 irreducible k-points) to 5 s (300 irreducible k-points) on 4 vCPUs (AMD EPYC), summing to 14 s.", "Together these used 10 vCPU-minutes."]}}